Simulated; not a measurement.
{"formula": "Rb2Hg3S4", "space_group": "Ibam", "property": "point defect", "of": {"defect": "S vacancy"}, "method": {"name": "DD-RSH-CAM supercell at one k-point, with the atoms held where r²SCAN+rVV10 left them after a search in PBEsol, and corrected for its size", "program": "VASP 6.6.1, with our DFT code for the band gap and the permittivities, and pydefect 0.10.1 for the correction", "known_error": "Seven anion vacancies' levels were 0.2 eV from measured ones on average."}, "notes": ["Charges from +2 to 0 were calculated, in a supercell of 54 atoms whose images lie 11.3 Å apart. There, at one mean-value k-point, away from Γ, VASP relaxed eight defect structures with PBEsol, and then, with r²SCAN+rVV10, the best at each charge that the defect held. A relaxation stops, often at its first step in the second functional, once it is predicted to gain under 4 meV more in the first or 8 meV in the second, and that gain is counted. One that runs out of steps may have up to 50 meV left. The size correction (after Kumagai and Oba) uses a static permittivity of 9 to 28 by axis.", "VASP then ran DD-RSH-CAM on three of the defect's structures and on the perfect cell, with the atoms held. Those are the states that were stable in r²SCAN or might become so, and the hybrid hasn't tested any other charge. The valence-band top is the perfect cell's highest level, moved by r²SCAN's step from its k-point to the true top, and the gap of 3.4 eV is DD-RSH-CAM's by our DFT code. These values leave out spin–orbit coupling, which hardly changes the ground state's gap. DD-RSH-CAM's share of exact exchange falls from 100% at short range to 20% at long range, which is the inverse of the crystal's electronic permittivity, and is half way between at 0.4 Å.", "Only the nearest neighbours are listed, so longer bonds may be left out.", "The remaining notes are on the crystal's structure and ground state.", "The gap in r²SCAN+rVV10 is typically 20 to 30% too narrow, by our tests."], "caution": "Some of these results are doubtful; see the notes after them.", "structure": {"cell": {"a": 6.2, "b": 11.28, "c": 14.029}, "sites": [["Rb", "8j", 0.2379, 0.3797, 0], ["Hg", "4a", 0, 0, 0.25], ["Hg", "8g", 0, 0.3435, 0.25], ["S", "16k", 0.2256, 0.1316, 0.1354]], "relaxed_in": "r²SCAN+rVV10", "starting_structure": "a calculated one from the Open Quantum Materials Database"}, "values": {"host_band_gap_eV": 3.39, "stable_charges": null, "transition_levels": [{"charges": "+2/0", "above_valence_band_eV": 1.54, "below_conduction_band_eV": 1.86}]}, "ground_state": {"method": "r²SCAN+rVV10", "program": "our DFT code", "energy_above_hull_meV_per_atom": 0, "magnetic_order": "none"}, "notes_on_the_results": {"notes": ["The study in r²SCAN has these doubts. A separate search, for the crystal's doping limits, found this defect lower, with a formation energy at the valence-band top of 5.04 eV at a charge of −2. So which charges are stable isn't settled, nor is any level or energy that this undercuts. With the Fermi level at the conduction-band bottom, Hg on S's site and a distant vacancy of Hg together cost 1.4 eV less, so there this vacancy may turn into such a pair. The hybrid ran only on its structures, so a level beside a charge of −2 isn't settled here either.", "As the Fermi level rises through the gap, the defect's charge seems to go from +2 to 0. (+2/0) lies 1.54 eV above the valence-band top and 1.86 eV below the conduction-band bottom. It takes more than one electron at once (negative U), and there the charge +1 lies 0.41 eV higher. No negative state was found to be stable in the gap.", "Counting from the valence-band top, the study from r²SCAN+rVV10's energies, in HSE06's gap of 2.7 eV, has (+2/0) at 0.96 eV. That puts (+2/0) 1.76 eV below HSE06's conduction-band bottom.", "At a charge of +2, one Hg atom nearby moves 1.2 Å away from the site, and then has 3 S at 2.38 to 2.56 Å, while one other Hg atom moves 0.6 Å away from the site. At a charge of 0, its 2 nearest Hg (at first 2.36 to 2.60 Å away) move about 0.5 Å inwards.", "No run was made at a negative charge, since the search stops where PBEsol shows no level of the defect's own for more electrons, so such a state isn't ruled out."]}, "run_times": {"this_property": ["Our DFT code, r²SCAN DFPT permittivity and Born charges with their ground state (18 atoms, 45 k-points, further k-points of its own for the field's response): 66 s on 16 vCPUs (Intel Xeon).", "Our DFT code, RPA@r²SCAN dielectric matrix at one q-point with its ground state (18 atoms, 3 k-points, 2,047 empty bands, 150 eV screening cutoff): 3.7 min on 16 vCPUs (Intel Xeon).", "Our DFT code, DD-RSH-CAM single point (18 atoms, 24 k-points): 3.9 min on 16 vCPUs (Intel Xeon).", "Our DFT code, DD-RSH-CAM's screened stand-in single point with band energies (18 atoms, 24 k-points, bands at 2 k-points): 5.4 min on 16 vCPUs (Intel Xeon).", "Our DFT code, r²SCAN single point, 2 runs (18 atoms): 13 s (24 k-points) and 29 s (80 k-points) on 4 vCPUs (Intel Xeon).", "Our DFT code, r²SCAN single point with band energies, 2 runs (18 atoms, 24 k-points): 11 s (bands at 33 k-points) and 16 s (bands at 59 k-points) on 16 vCPUs (Intel Xeon).", "Our DFT code, r²SCAN single point with band energies (18 atoms, 45 k-points, bands at 4 k-points): 19 s on 4 vCPUs (Intel Xeon).", "Our DFT code, HSE06 single point with band energies (18 atoms, 24 k-points, bands at 2 k-points): 3.3 min on 16 vCPUs (Intel Xeon).", "Our DFT code, r²SCAN DFPT Γ-point phonons, permittivity and Born charges with their ground state (18 atoms, 45 k-points, further k-points of its own for the field's response): 2.4 min on 16 vCPUs (Intel Xeon).", "pydefect, finite-size charge corrections, 8 runs: 1 to 4 s each on 4 vCPUs, summing to 20 s.", "Its runs, timed or not, include those on the perfect crystal, and the semilocal search for the defect's structures."]}}